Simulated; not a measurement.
{"film": "amorphous In–Zn oxide (In:Zn = 1:2)", "defect": "one added H", "method": "Plane-wave PAW DFT in VASP 6.6.1, with the potentials In_d, Ga_d_GW, Zn, O and H, at 450 eV, in a periodic amorphous cell of about 72 metal atoms, made self-consistent at the one k-point (¼, ¼, ¼). Each run begins with a rough one in PBEsol, which in a charged cell gives a BRMIX warning, as it starts from neutral atoms. Every run is a single point at a structure that r²SCAN relaxed in our DFT code, in a cell that a learned potential had quenched. A defect's structure is a minimum from a search about one site. It needn't be the lowest there, nor its charge the stable one. The cell has one defect for about 100 O, and a uniform background cancels any charge. Its O are matched to the perfect film's by the least movement, which also names any vacant site, and a distance from the defect is from the nearest of that site and its H. r²SCAN and LAK are meta-GGAs, and HSE06 is a screened hybrid. A shift is a core electron's binding energy, as XPS sees it, less its element's mean in the perfect cell. An initial-state shift has no hole, and is that of the depth of r²SCAN's 1s level, for the metals too. A shift with the hole comes from the cost in total energy of taking an electron from one atom's O 1s, In 3d, Ga 2p or Zn 2p shell and out of the cell, while the valence electrons relax, without spin, and the atoms and the other core electrons are held. That cost less the 1s level's depth is set against its mean over eight O, or two atoms of that metal, drawn at random from the perfect cell, and the difference is added to the initial-state shift. A defect's cell is aligned with the perfect one on the levels of the half of the atoms that lie furthest from the defect. The atoms described are any hydroxyl's O, the nearest metal to any H on metal and, where electrons are trapped, the nearby metal or pair of metals whose spheres gain most s electrons in r²SCAN. Beside an H, those must also match the metals that hold the electrons in our DFT code. If that leaves no O or no metal, the most changed one is added, which is that within 4 Å whose 1s level the defect moves most, up or down. In, Ga and Zn count as bonded to O within 2.65, 2.35 and 2.5 Å, and to H within 2.45, 2.2 and 2.25, and H to O within 1.3.", "film's_making": "The film is modelled by 7 cubic, periodic and stoichiometric cells of 156 atoms, with no surface and no hydrogen of their own. A learned potential cooled each from a melt, at 10 K/ps from 1,900 to 700 K, at no pressure. 1 more of this film's cells was dropped for beginning to crystallise. r²SCAN relaxed the cells to zero pressure, though a cube keeps a shear stress of about 1 GPa, and aged them: it put a vacancy (neutral, and +2) or a proton at each O, or a hydride beside each metal atom, relaxed, undid that and relaxed again, and kept any form that was over 0.04 eV lower with no O–O or metal–metal bond. A wider search can still find lower ones. A sputtered or ALD film isn't made so, and its structure may differ.", "known_errors": "An initial-state shift can have the wrong sign beside a defect: in our first 450 or so defects, r²SCAN's hole added 0.4 to 1.0 eV at a hydroxyl, and took 0.3 to 1.0 eV from a metal with trapped electrons, 0.2 ± 0.1 from a hydride's metal and 0.1 ± 0.2 from an O beside a vacancy. Beside a charged defect that was alone, with no free carriers, the shifts would be roughly 0.2 eV higher for each positive charge and lower for each negative one, which can be 100% of them, and that isn't added. The few drawn atoms leave the zero of the shifts with a hole unsure by about 0.04 eV, or 8% of a shift of 0.5 eV. In five defects' cells, a cutoff of 600 eV or four k-points moved r²SCAN's shifts by at most 0.01 eV, or 2% of their mean size. Between gases, such shifts were within about 5% of those of PySCF with all electrons, though each metal had only two or three gases. No larger cell was tried, and no second code has repeated a film.", "lab_check": "Against hydroxyls' measured O 1s shifts in eight crystalline hydroxides and oxyhydroxides, r²SCAN's were 14% (0.16 eV) off on average, mostly too small, which passes our bar of 25%. LAK's and HSE06's were 12% off. In amorphous InGaZnO₄, ZnGa₂O₄ and ZnAl₂O₄, seven separations of O 1s from a metal's line, less the same in that metal's own oxide, were 92% (0.23 eV) off in r²SCAN, which misses that bar, though the sources themselves scatter by 0.1 to 0.3 eV. The shifts of metal–metal bonds in GaSe and InSe had the right sign and were 33% too small, but are too few for a test. No shift at a vacancy or a hydride was checked.", "series": "XPS shifts: added H atoms in amorphous In–Zn oxide (In:Zn = 1:2)", "cell": {"name": "cell 6, site 146", "atoms_with_no_defect": "In24 Zn48 O84", "side_Å": 12.61, "film's_density_g/cm³": 6.17}, "charge": "−1", "hydrogen_is": "a hydroxyl", "atoms_within_4_Å_of_the_defect_or_described_below,_by_their_numbers_in_this_cell,_xyz_in_Å": "H 156: 0.00 0.00 0.00; O 111: 0.17 -0.40 0.86; O 73: -0.28 2.36 -0.07; In 5: -0.16 1.42 2.09; In 14: 2.40 -0.39 0.91; In 4: -1.38 -2.22 -0.87; O 128: -1.62 -0.53 -2.26; In 15: -1.37 1.65 -1.88; O 143: 2.60 1.06 -0.89; O 134: 1.93 1.65 1.71; O 110: -2.88 1.33 -0.35; O 136: 2.48 -2.06 -0.27; O 93: 0.64 1.52 -2.80; Zn 31: 1.10 -2.77 -1.45; In 9: 1.76 2.80 -0.10; O 137: -2.21 1.22 2.33; O 102: -2.99 -1.83 0.43; Zn 65: -3.34 -0.06 1.23; O 146: 1.33 -1.59 -2.97; In 19: 2.36 0.21 -2.83; Zn 39: 0.60 -1.65 3.38; Zn 60: -0.38 -1.08 -3.67; O 83: -0.10 0.10 3.89", "about_this_form": ["Its H is bonded as at charge +1, and metals nearby trap the two further electrons. Except in Ga-rich films with no In, such forms nearly always lie over their site's form at +1 in HSE06, even with the Fermi level at the conduction edge.", "The film doesn't go back once this defect is undone, so its changes include a lasting rearrangement."], "atoms": [{"line": "O 1s of atom 111", "is": "a hydroxyl's O", "neighbours_(and_how_many_O_each_metal_has)": "In at 2.22 Å (6 O), In at 2.23 Å (6 O); H at 0.968 Å", "from_the_defect_Å": 0.97, "in_the_perfect_film": "In at 2.10 Å (5 O), In at 2.16 Å (6 O), In at 2.19 Å (6 O)", "moved_from_there_Å": 0.2, "initial-state_shift_in_r²SCAN_eV": 0.72, "of_which_the_change_from_the_perfect_film_eV": 0.87, "shift_with_the_hole_eV": {"r²SCAN": 1.45, "LAK": 1.65, "HSE06": 1.48}}, {"line": "In 3d of atom 4", "is": "a metal with a share of the trapped electrons", "neighbours": "O at 2.11, 2.21 and 2.22 Å; nearest metal Zn at 2.61 Å", "from_the_defect_Å": 2.76, "in_the_perfect_film": "O at 2.07, 2.10, 2.11, 2.15 and 2.51 Å; nearest metal Zn at 3.08 Å", "moved_from_there_Å": 0.9, "s_electrons_gained_in_r²SCAN": 0.23, "initial-state_shift_in_r²SCAN_eV": 0.47, "of_which_the_change_from_the_perfect_film_eV": 0.34, "shift_with_the_hole_eV": {"r²SCAN": -0.04, "LAK": -0.03, "HSE06": -0.06}}, {"line": "Zn 2p of atom 31", "is": "a metal with a share of the trapped electrons", "neighbours": "O at 1.94, 1.95 and 2.00 Å; nearest metal In at 2.61 Å", "from_the_defect_Å": 3.31, "in_the_perfect_film": "O at 1.96, 1.98, 2.03 and 2.08 Å; nearest metal Zn at 2.77 Å", "moved_from_there_Å": 0.71, "s_electrons_gained_in_r²SCAN": 0.07, "initial-state_shift_in_r²SCAN_eV": 0.59, "of_which_the_change_from_the_perfect_film_eV": 0.81, "shift_with_the_hole_eV": {"r²SCAN": 0.02, "LAK": -0.06, "HSE06": -0.02}}], "other_atoms_within_4_Å": {"columns": "the atom (and its neighbours), its distance from the defect in Å, its initial-state shift in r²SCAN, and the change in that from the perfect film, in eV", "rows": ["O 73 (In4) 2.38 0.00 0.09", "In 5 (6 O) 2.53 -0.08 0.24", "In 14 (6 O) 2.59 -0.13 0.14", "O 128 (In2Zn2) 2.83 0.34 0.02", "In 15 (6 O) 2.85 0.14 0.17", "O 143 (In3Zn) 2.95 0.04 0.04", "O 134 (In4) 3.06 0.25 0.17", "O 110 (In3Zn) 3.19 -0.41 0.12", "O 136 (InZn3) 3.24 0.07 0.09", "O 93 (In3) 3.25 -0.37 0.10", "In 9 (5 O) 3.31 0.22 0.13", "O 137 (In2Zn2) 3.44 -0.14 0.08", "O 102 (InZn3) 3.54 0.34 0.17", "Zn 65 (5 O) 3.56 -0.15 0.10", "O 146 (InZn3, was In2Zn2) 3.62 -0.37 -0.21", "In 19 (5 O) 3.69 -0.08 0.04", "Zn 39 (4 O) 3.81 0.16 0.17", "Zn 60 (4 O) 3.85 -0.13 -0.24", "O 83 (In2Zn2) 3.89 -0.11 0.10"]}, "initial-state_shifts_in_r²SCAN_of_the_cell's_83_O_other_than_a_hydroxyl's": {"mean_change_from_the_perfect_film_of_the_11_within_4_Å_eV": 0.07, "greatest_eV": {"here": 0.67, "at_the_same_sites_in_the_perfect_film": 0.61}, "number_over_+0.8_eV": {"here": 0, "at_the_same_sites_in_the_perfect_film": 0}}, "rough_addition_to_the_shifts_beside_the_defect_if_it_were_alone,_with_no_background_or_free_carriers,_as_a_point_charge_in_the_film's_calculated_static_permittivity_eV": -0.19, "mean_seconds_for_one_hole_on_16_vCPUs,_with_the_last_two_starting_from_r²SCAN's_orbitals": {"the start in PBEsol": 219, "r²SCAN": 411, "LAK": 570, "HSE06": 2044}, "run_times": ["r²SCAN ground state, with core levels and field gradients, in VASP, 2 runs (156 to 157 atoms): 397 to 660 s each on 16 vCPUs (AMD EPYC, Intel Xeon).", "single points with a core hole in r²SCAN, then LAK, then HSE06, in VASP, 3 runs (157 atoms): 2,412 to 3,978 s each on 16 vCPUs (AMD EPYC, Intel Xeon).", "LAK ground state, with core levels and field gradients, in VASP (157 atoms): 714 s on 16 vCPUs (Intel Xeon).", "HSE06 ground state, with core levels and field gradients, in VASP (157 atoms): 2,408 s on 16 vCPUs (Intel Xeon)."]}